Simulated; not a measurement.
{"series": "C on P's site in different crystals", "what_changes": "the host, in order of its band gap", "about": "These values are gathered from the members' own records, and the series may have further members that aren't given here. A pair of members is compared in the methods that have both. The methods disagree on it if two put it in opposite orders, each by more than any stated margin, and it's otherwise too close to tell if one is within that margin. Signs are counted likewise. A percentage is null where the mean size is within the margin. Agreement between methods doesn't show that they're right.", "quantities": [{"quantity": "the acceptor level, at which it turns negative, in eV above the valence-band top", "methods_and_checks": ["Each member is one guest atom in a supercell at one k-point, corrected for the cell's size, and usually by a larger cell in r²SCAN, which in narrow gaps has four. With VASP its structures were searched for in PBEsol and relaxed in r²SCAN, with rVV10 where that is named. The hybrids HSE06 and DD-RSH-CAM, in our DFT code, start mainly from those and from each other's, and r²SCAN's levels are set against HSE06's band edges, so the three aren't independent. Spin–orbit coupling is left out. Where an element has several sites, members may be on different ones. A value that isn't settled is left out, and the members' own records have further doubts. On 104 measured levels r²SCAN was 14% of the gap off on average, which passed our mark. It missed on 3d metals on a site and in Ge. On 105 measured levels HSE06 was 13% of the gap off on average, which passed our mark. It missed on 3d metals on a site, on interstitials and in Ge. On 98 measured levels DD-RSH-CAM was 16% of the gap off on average, which passed our mark. It missed on 3d metals on a site, on interstitials, in Ge, on single acceptors, on interstitial hydrogen and on 3d metals. The tests of the method as it's run here weren't blind: the calculation, and our rules for which values count, were refined after results on those cases had been seen, though nothing was fitted to them. In earlier blind tests against measurement, all three passed our mark on hydrogen and missed it on single donors, and r²SCAN passed it on 3d metals and missed it on single acceptors. A level in the gap is never negative, so the tally of signs says nothing here."], "members": [{"member": "In4AsP3 (P-43m)", "note": "A hydrogen-like model gives it in each method.", "r²SCAN+rVV10": 0.04, "HSE06": 0.04, "DD-RSH-CAM": 0.04}, {"member": "InP (F-43m)", "note": "A hydrogen-like model gives it in each method.", "r²SCAN+rVV10": 0.04, "HSE06": 0.04, "DD-RSH-CAM": 0.04}, {"member": "BP (F-43m)", "note": "A hydrogen-like model gives it in r²SCAN and HSE06. It isn't settled in DD-RSH-CAM.", "r²SCAN": 0.1, "HSE06": 0.1}, {"member": "GaP (F-43m)", "note": "A hydrogen-like model gives it in each method.", "r²SCAN": 0.06, "HSE06": 0.06, "DD-RSH-CAM": 0.06}, {"member": "Ga3AlP4 (P-43m)", "note": "A hydrogen-like model gives it in each method.", "r²SCAN": 0.08, "HSE06": 0.08, "DD-RSH-CAM": 0.08}, {"member": "InAlP2 (P-4m2)", "note": "A hydrogen-like model gives it in r²SCAN and HSE06. It isn't settled in DD-RSH-CAM.", "r²SCAN": 0.06, "HSE06": 0.06}, {"member": "AlP (F-43m)", "note": "A hydrogen-like model gives it in each method.", "r²SCAN": 0.14, "HSE06": 0.14, "DD-RSH-CAM": 0.14}, {"member": "GaAl3P4 (P-43m)", "note": "A hydrogen-like model gives it in each method.", "r²SCAN": 0.12, "HSE06": 0.12, "DD-RSH-CAM": 0.12}, {"member": "InAl3P4 (P-43m)", "note": "A hydrogen-like model gives it in each method.", "r²SCAN": 0.14, "HSE06": 0.14, "DD-RSH-CAM": 0.14}], "agreement": {"margin": 0.05, "all methods": {"on_each_member's_sign": {"agree": 7, "disagree": 0, "too_close_to_tell": 2}, "on_each_pair's_order": {"agree": 14, "disagree": 0, "too_close_to_tell": 18}}, "DD-RSH-CAM against HSE06": {"on_each_member's_sign": {"agree": 5, "disagree": 0, "too_close_to_tell": 2}, "on_each_pair's_order": {"agree": 11, "disagree": 0, "too_close_to_tell": 10}, "mean_difference": 0.0, "mean_absolute_difference_as_percent_of_the_mean_size": 0.0, "mean_absolute_difference_in_changes_between_members_as_percent_of_their_mean_size": 0.0}, "r²SCAN against HSE06": {"on_each_member's_sign": {"agree": 7, "disagree": 0}, "on_each_pair's_order": {"agree": 8, "disagree": 0, "too_close_to_tell": 13}, "mean_difference": 0.0, "mean_absolute_difference_as_percent_of_the_mean_size": 0.0, "mean_absolute_difference_in_changes_between_members_as_percent_of_their_mean_size": null}, "r²SCAN+rVV10 against HSE06": {"on_each_member's_sign": {"agree": 0, "disagree": 0, "too_close_to_tell": 2}, "on_each_pair's_order": {"agree": 0, "disagree": 0, "too_close_to_tell": 1}, "mean_difference": 0.0, "mean_absolute_difference_as_percent_of_the_mean_size": null, "mean_absolute_difference_in_changes_between_members_as_percent_of_their_mean_size": null}}}, {"quantity": "formation energy from the elements at 0 K, with the Fermi level in mid-gap, in eV", "methods_and_checks": ["The guest comes from its element at 0 K, and any atom that it replaces returns to its own, so no compound limits their chemical potentials. The Fermi level is in the middle of HSE06's gap, and each method has its own lowest charge there. The elements have r²SCAN's structures and magnetic orders in each method, but for weak moments and moves worth under 0.05 eV, and any change that r²SCAN found in a larger supercell is added in each. Unless it's noted otherwise, the r²SCAN and rev-vdW-DF2 values are VASP's, shifted by our DFT code's difference from it on single points in r²SCAN. The HSE06 value comes from the same code and supercells as its levels, with no dispersion forces. The rev-vdW-DF2 value comes from single points in VASP on r²SCAN's structures and spins, at each charge within 0.5 eV of the lowest in r²SCAN. HSE06's and rev-vdW-DF2's formation energies haven't been checked against measurements."], "members": [{"member": "In4AsP3 (P-43m)", "r²SCAN+rVV10": 3.18, "HSE06": 3.38, "rev-vdW-DF2": 2.81}, {"member": "InP (F-43m)", "r²SCAN+rVV10": 3.12, "HSE06": 3.31, "rev-vdW-DF2": 2.75}, {"member": "BP (F-43m)", "r²SCAN": 2.18, "HSE06": 2.29, "rev-vdW-DF2": 1.81}, {"member": "GaP (F-43m)", "r²SCAN": 2.25, "HSE06": 2.32, "rev-vdW-DF2": 1.91}, {"member": "Ga3AlP4 (P-43m)", "r²SCAN": 2.25, "HSE06": 2.34, "rev-vdW-DF2": 1.9}, {"member": "InAlP2 (P-4m2)", "r²SCAN": 2.46, "HSE06": 2.61, "rev-vdW-DF2": 2.11}, {"member": "AlP (F-43m)", "r²SCAN": 2.29, "HSE06": 2.4, "rev-vdW-DF2": 1.97}, {"member": "GaAl3P4 (P-43m)", "r²SCAN": 2.26, "HSE06": 2.37, "rev-vdW-DF2": 1.93}, {"member": "InAl3P4 (P-43m)", "r²SCAN": 2.35, "HSE06": 2.48, "rev-vdW-DF2": 2.02}], "agreement": {"margin": 0.1, "all methods": {"on_each_member's_sign": {"agree": 9, "disagree": 0}, "on_each_pair's_order": {"agree": 21, "disagree": 0, "too_close_to_tell": 15}}, "rev-vdW-DF2 against HSE06": {"on_each_member's_sign": {"agree": 9, "disagree": 0}, "on_each_pair's_order": {"agree": 23, "disagree": 0, "too_close_to_tell": 13}, "mean_difference": -0.477, "mean_absolute_difference_as_percent_of_the_mean_size": 18.3, "mean_absolute_difference_in_changes_between_members_as_percent_of_their_mean_size": 14.9}, "r²SCAN against HSE06": {"on_each_member's_sign": {"agree": 7, "disagree": 0}, "on_each_pair's_order": {"agree": 8, "disagree": 0, "too_close_to_tell": 13}, "mean_difference": -0.11, "mean_absolute_difference_as_percent_of_the_mean_size": 4.6, "mean_absolute_difference_in_changes_between_members_as_percent_of_their_mean_size": 23.9}, "r²SCAN+rVV10 against HSE06": {"on_each_member's_sign": {"agree": 2, "disagree": 0}, "on_each_pair's_order": {"agree": 0, "disagree": 0, "too_close_to_tell": 1}, "mean_difference": -0.195, "mean_absolute_difference_as_percent_of_the_mean_size": 5.8, "mean_absolute_difference_in_changes_between_members_as_percent_of_their_mean_size": null}}}]}